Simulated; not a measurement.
{"formula": "YB4", "space_group": "P4/mbm", "property": "relaxed structure and ground state", "method": {"name": "r²SCAN+D4", "program": "dft", "in_general": "The crystal is relaxed with density functional theory in a plane-wave PAW code, using r²SCAN+D4, with spin. That is r²SCAN, a meta-GGA functional, with the D4 correction for dispersion forces. DFT starts from a learned potential's guess (PET-MAD or PET-OMat) where that lies near the starting structure, and from the starting structure too where the guess goes far. A few collinear magnetic orders are tried wherever a moment survives, and the relaxation keeps the starting symmetry unless such an order lowers it. All this is at 0 K, for perfectly ordered crystals, without zero-point energy, spin–orbit coupling or a Hubbard U. D4 adds an attraction between pairs of atoms, whose strength goes by their elements, their numbers of neighbours and their estimated charges, and a term for triples. For many elements the pairs' strength can change abruptly with the number of neighbours, which put steps of up to 40 meV per atom in the energies of their measured crystals as we scaled the cells. Such steps turned up with Be, Na, Mg, K, Ca, Cr, Mn, Fe, Co, Ni, Rb, Sr, Tc, Ru, Pd, In, Sn, Cs, Ba, Eu, Re, Os, Tl and Pb, though seldom with some of them. Smaller ones, of up to about 7 meV per atom, also turned up with some of the other elements, most often Mo and W."}, "structure": {"cell": {"a": 7.083, "c": 4.004}, "sites": [["Y", "4g", 0.1821, 0.6821, 0], ["B", "4e", 0, 0, 0.2031], ["B", "4h", 0.4128, 0.9128, 0.5], ["B", "8j", 0.0386, 0.1759, 0.5]], "relaxed_in": "r²SCAN+D4", "starting_structure": "a calculated one from the Materials Project", "before_relaxation": {"space_group": "P4/mbm", "cell": {"a": 7.104, "c": 4.019}, "sites": [["Y", "4g", 0.1823, 0.6823, 0], ["B", "4e", 0, 0, 0.203], ["B", "4h", 0.4128, 0.9128, 0.5], ["B", "8j", 0.0383, 0.1758, 0.5]]}}, "values": {"volume_Å3_per_atom": 10.04, "density_g_per_cm3": 4.37, "formation_energy_eV_per_atom": -0.676, "band_gap_eV": 0.0, "magnetic_order": "none"}, "notes_on_the_results": {"notes": ["Relaxed YB₄: space group P4/mbm, 20 atoms in the primitive cell, 10.04 Å³ per atom, 4.37 g/cm³", "Neighbours: Y has 18 B at 2.72 to 3.06 Å and 5 Y (1 at 3.65 and 4 at 3.67 Å). B1 has 5 B (1 at 1.63 and 4 at 1.74 Å) and 4 Y at 2.72 Å. B2 has 3 B (2 at 1.71 and 1 at 1.75 Å) and 6 Y (4 at 2.85 and 2 at 3.06 Å). B3 has 5 B (1 at 1.71, 2 at 1.74 and 2 at 1.80 Å) and 4 Y (2 at 2.73 and 2 at 2.81 Å).", "Formation energy: −0.676 eV per atom, from hcp Y (space group P6_3/mmc, ferromagnetic in r²SCAN+D4, unlike the real metal; the moments lower it by about 40 meV per atom) and α-rhombohedral B (space group R-3m).", "Magnetism: no moments survive from a start with parallel spins.", "Band gap (r²SCAN+D4): none, so it is a metal. Its electrons could fill whole bands, but these overlap the next by at least 0.80 eV. The density of states at the Fermi level, averaged over about 0.1 eV, is 0.10 per eV per atom."]}, "run_times": {"this_calculation": ["r²SCAN+D4 single point, 3 runs (20 atoms): from 6 s (160 k-points, light settings) to 15 s (160 k-points, spin-polarised, light settings) on 4 vCPUs, summing to 28 s.", "r²SCAN+D4 single point (20 atoms, 432 k-points): 5 s on 16 vCPUs (AMD EPYC).", "r²SCAN+D4 relaxation (20 atoms, 180 k-points, 6 steps): 24 s on 16 vCPUs (Intel Xeon).", "r²SCAN+D4 single point with band energies (20 atoms, 216 k-points, bands at 115 k-points): 6 s on 16 vCPUs (AMD EPYC).", "Together these used 11 vCPU-minutes."]}}